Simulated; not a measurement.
{"formula": "GaRhF6", "space_group": "R-3", "property": "surface energy and band edges", "of": {"face": "(1 0 -1 1)", "termination": "half a plane of Ga, with F at 0.40 Å beneath it as cut"}, "method": {"name": "r²SCAN on a slab, with HSE06 for the band edges that are marked so", "program": "dft", "known_error": "In our tests on ten faces, ionisation energies were on average 0.4 eV off in HSE06 and 0.8 in r²SCAN, and up to 1.1 and 1.7 too low (MgO), and seven faces' affinities 0.3 and 0.4 eV off on average, and up to 0.9 and 1.2; the surface energy is untested."}, "notes": ["The band edges are the crystal's own, and leave out the face's states in the gap.", "The cut leaves half of one plane on each side, and a face that ends in a whole plane can have very different values.", "The cut breaks 13.1 Ga–F (1.89 Å) bonds per nm², for the two new faces together.", "The slab is bare and stoichiometric. A learned potential (PET-OMat) chose its cut and starting positions, from which r²SCAN relaxed it, with its middle held. A reconstruction may have been missed.", "The remaining notes are on the crystal's structure and ground state.", "In our tests on compounds of Rh, Ir, Pd, Pt or Au with oxygen or a halogen, the gap in r²SCAN was typically 30 to 50% narrower than HSE06's, which may itself be too wide."], "caution": "Some of these results are doubtful; see the notes after them.", "structure": {"cell": {"a": 4.899, "c": 13.388}, "sites": [["Ga", "3a", 0, 0, 0], ["Rh", "3b", 0, 0, 0.5], ["F", "18f", 0.009, 0.3591, 0.7478]], "relaxed_in": "r²SCAN", "starting_structure": "a calculated one, made by putting other elements into a structure from the Materials Project or the Crystallography Open Database and relaxing it with the learned potential PET-OMat", "slab": {"atoms": 80, "thickness_A": 20.2, "surface_cell": {"a": 5.28, "b": 8.71, "gamma": 94.9}}}, "values": {"surface_energy_J_per_m2": 1.23, "ionisation_energy_eV": 7.07, "electron_affinity_eV": 4.83, "ionisation_energy_hse06_eV": 8.37, "electron_affinity_hse06_eV": 4.28, "gap_at_face_eV": 1.37, "filled_surface_states_above_valence_top_eV": 0.4, "empty_surface_states_below_conduction_bottom_eV": 0.48, "tensile_surface_stress_averaged_over_directions_N_per_m": 0.1, "outer_atoms_move_out_from_slab_middle_A": {"Ga": -0.51}}, "ground_state": {"method": "r²SCAN", "program": "dft", "energy_above_hull_meV_per_atom": 25, "magnetic_order": "none"}, "notes_on_the_results": {"notes": ["Relaxing forms new Ga–F bonds of 1.88 Å in place of severed ones.", "It moves F atoms by up to 1.3 Å, so the values are of a face that has rearranged, and may no longer end as it was cut."]}, "run_times": {"this_property": ["The learned potential PET-OMat, first guess at the structure, which DFT may not use (8 atoms): 10 s on 4 vCPUs (AMD EPYC).", "The learned potential PET-OMat, screening and relaxations of candidate slabs, 3 runs (at most 128 atoms): from 77 s (1 face) to 7.5 min (14 faces) on 16 vCPUs, summing to 10 min.", "r²SCAN relaxation in a fixed cell, 6 runs (cell with vacuum): from 14 s (24 atoms, 16 k-points, 6 steps) to 39 s (80 atoms, 8 k-points, 5 steps) on 16 vCPUs (AMD EPYC), summing to 2.5 min.", "r²SCAN single point, 10 runs: from 11 s (24 atoms, 20 k-points, cell with vacuum) to 1.9 min (40 atoms, 132 k-points, cell with vacuum) on 16 vCPUs (AMD EPYC), summing to 4.9 min.", "r²SCAN single point, 6 runs: from 9 s (8 atoms, 140 k-points) to 20 s (32 atoms, 6 k-points, cell with vacuum) on 4 vCPUs (AMD EPYC), summing to 83 s.", "r²SCAN single point with band energies, 3 runs (cell with vacuum): from 29 s (40 atoms, 20 k-points, bands at 38 k-points) to 62 s (80 atoms, 12 k-points, bands at 29 k-points) on 16 vCPUs (AMD EPYC), summing to 2.1 min.", "r²SCAN single point with band energies, 2 runs (8 atoms, bands at 1 k-point): 5 s (98 k-points) and 6 s (100 k-points) on 4 vCPUs (AMD EPYC).", "HSE06 single point with band energies (8 atoms, 100 k-points, bands at 1 k-point): 9 s on 16 vCPUs (AMD EPYC).", "HSE06 single point, 3 runs (cell with vacuum): from 25 s (24 atoms, 9 k-points) to 84 s (48 atoms, 6 k-points) on 16 vCPUs (AMD EPYC), summing to 2.4 min.", "Together these used 6.1 vCPU-hours.", "These runs were for 4 cuts of its faces together."]}}